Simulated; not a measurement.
{"formula": "MgPtAu", "space_group": "Cm", "property": "orbital make-up of the electronic states", "method": {"name": "r²SCAN, with Löwdin's projections of the states", "program": "our DFT code", "known_error": "In our tests on 61 crystals, our DFT code and VASP agreed within 0.05 eV on a centre and 1 point on a share nine times in ten, but another choice of orbitals often changes a share by 10 to 60% of itself, and typically moves a centre by 0.1 eV, or by 0.3 for an early metal's d and 0.7 for a metal's p."}, "notes": ["Our DFT code projects the states on free atoms' orbitals, made orthogonal by Löwdin's method, and our own script averages over energy, so counts and shares are approximate.", "A shell's centre is the mean energy of the middle 80% of its filled states, over all its element's atoms, and its marks are the means around their 10% and 90% points. Its count includes its share of the bonds, so a formally empty shell has one too.", "Energies are from the Fermi level, and states are counted down to −12 eV. A shell may have gaps between its marks, so its centre is a mean and needn't be a level. Weight in a distant band can pull a mark far out, and the centre too.", "Densities of states are of both spins, and are converged to about 5%, except beside narrow peaks and in dips. Those at the Fermi level are averaged over about 0.1 eV, so beside a steep edge they take in its tail.", "These states are calculated without spin–orbit coupling, which would split Au 5d and Pt 5d."], "caution": "Some of these results are doubtful; see the notes after them.", "structure": {"cell": {"a": 8.814, "b": 4.087, "c": 5.61, "beta": 105.7}, "sites": [["Mg", "2a", 0, 0, 0], ["Mg", "2a", 0.3159, 0, 0.6396], ["Pt", "2a", 0.3279, 0, 0.1327], ["Pt", "2a", 0.6594, 0, 0.818], ["Au", "2a", 0.6582, 0, 0.3149], ["Au", "2a", 0.9872, 0, 0.4971]], "relaxed_in": "r²SCAN", "starting_structure": "a calculated one from the Open Quantum Materials Database"}, "values": {"filled_shells": {"Pt 5d": {"electrons_per_atom": 9.3, "centre_eV": -2.97, "lower_mark_eV": -5.4, "upper_mark_eV": -1.4}, "Au 5d": {"electrons_per_atom": 9.8, "centre_eV": -4.89, "lower_mark_eV": -6.3, "upper_mark_eV": -2.6}}, "states_at_the_fermi_level_per_eV_per_atom": 0.23, "mean_states_per_eV_per_atom_in_ranges_from_the_fermi_level": {"−1.5 to 0 eV": 0.44, "−0.3 to 0 eV": 0.25, "0 to 0.3 eV": 0.22, "0 to 1.5 eV": 0.27}, "shares_at_the_fermi_level_percent": {"Pt 5d": 25, "Au 5d": 9, "the rest": 66}, "states_at_the_fermi_level_per_eV_per_atom_of_its_element": {"Pt 5d": 0.17, "Au 5d": 0.061}}, "ground_state": {"method": "r²SCAN", "program": "our DFT code", "energy_above_hull_meV_per_atom": 35, "magnetic_order": "none"}, "notes_on_the_results": {"notes": ["Within 1.5 eV of the Fermi level the density of states, per eV and atom and averaged over about 0.1 eV, is highest (0.94) at the lower end of that range. Within 1.5 eV of the Fermi level it is lowest (0.21) at +0.55 eV.", "The rest of the states lies in shells that aren't named, such as most elements' outer s, or in no orbital, as between the atoms. At the Fermi level it is so large that the named shells are a poor description. Most metals' empty p shells aren't projected on, so their neighbours' counts and shares take in part of that weight."]}, "run_times": {"this_property": ["Our DFT code, r²SCAN single point with density of states (6 atoms, 700 k-points, 3,888-point k-mesh for the density of states): 52 s on 16 vCPUs (AMD EPYC)."]}}